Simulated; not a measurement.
{"formula": "Na2TlGa3I6", "space_group": "C2/m", "property": "orbital make-up of the electronic states", "method": {"name": "r²SCAN+rVV10, with Löwdin's projections of the states", "program": "our DFT code", "known_error": "In our tests on 61 crystals, our DFT code and VASP agreed within 0.05 eV on a centre and 1 point on a share nine times in ten, but another choice of orbitals often changes a share by 10 to 60% of itself, and typically moves a centre by 0.1 eV, or by 0.3 for an early metal's d and 0.7 for a metal's p."}, "notes": ["Our DFT code projects the states on free atoms' orbitals, made orthogonal by Löwdin's method, and our own script averages over energy, so counts and shares are approximate.", "A shell's centre is the mean energy of the middle 80% of its filled states, over all its element's atoms, and its marks are the means around their 10% and 90% points. Its count includes its share of the bonds, so a formally empty shell has one too.", "Energies are from the valence-band top, and states are counted down to −17 eV. A shell may have gaps between its marks, so its centre is a mean and needn't be a level. Weight in a distant band can pull a mark far out, and the centre too.", "The shares of the highest filled and the lowest empty state are means over any states that are degenerate with them. Those within 0.3 eV can differ, since a flatter band nearby can outweigh that state.", "The rest of the states lies in shells that aren't named, such as most elements' outer s, or in no orbital, as between the atoms. Most metals' empty p shells aren't projected on, so their neighbours' counts and shares take in part of that weight.", "These states are calculated without spin–orbit coupling, which would split I 5p and Tl 6p.", "The remaining notes are on the crystal's structure and ground state.", "Without spin–orbit coupling, the gap in r²SCAN+rVV10 of a halide of Tl or Pb is typically about 10% too narrow.", "With spin–orbit coupling a gap in r²SCAN+rVV10 is usually too narrow, so it needn't be nearer the real one than the gap without."], "values": {"filled_shells": {"Tl 6s": {"electrons_per_atom": 2.0, "centre_eV": -4.56, "lower_mark_eV": -5.8, "upper_mark_eV": -1.0}, "Tl 6p": {"electrons_per_atom": 1.0, "centre_eV": null, "lower_mark_eV": null, "upper_mark_eV": -1.0}, "Ga 4s": {"electrons_per_atom": 2.0, "centre_eV": -3.73, "lower_mark_eV": -5.4, "upper_mark_eV": -0.6}, "Ga 4p": {"electrons_per_atom": 1.1, "centre_eV": null, "lower_mark_eV": null, "upper_mark_eV": -1.9}, "I 5p": {"electrons_per_atom": 5.3, "centre_eV": -2.31, "lower_mark_eV": -4.1, "upper_mark_eV": -1.1}}, "shares_within_0.3_eV_of_the_valence_band_top_percent": {"I 5p": 56, "Ga 4s": 27, "Tl 6s": 10, "Tl 6p": 2, "Ga 4p": 2, "the rest": 2}, "shares_within_0.3_eV_of_the_conduction_band_bottom_percent": {"Ga 4p": 48, "Tl 6p": 30, "I 5p": 5, "the rest": 16}, "shares_of_the_highest_filled_state_percent": {"I 5p": 57, "Ga 4s": 28, "Tl 6s": 12, "Ga 4p": 1, "the rest": 2}, "shares_of_the_lowest_empty_state_percent": {"Ga 4p": 54, "Tl 6p": 26, "I 5p": 4, "the rest": 16}}, "structure": {"cell": {"a": 20.123, "b": 4.633, "c": 9.352, "beta": 102.06}, "sites": [["Na", "4i", 0.3305, 0, 0.6591], ["Tl", "2a", 0, 0, 0], ["Ga", "2c", 0, 0, 0.5], ["Ga", "4i", 0.3338, 0, 0.1662], ["I", "4i", 0.1685, 0, 0.5855], ["I", "4i", 0.1752, 0, 0.1], ["I", "4i", 0.4916, 0, 0.7315]], "relaxed_in": "r²SCAN+rVV10", "starting_structure": "a calculated one from the Alexandria database"}, "ground_state": {"method": "r²SCAN+rVV10", "program": "our DFT code", "energy_above_hull_meV_per_atom": 99, "magnetic_order": "none"}, "notes_on_the_results": {"notes": ["Part of Tl 6p lies far down, among the s bands, which pull its lower mark down to −12.5 eV, and can pull its centre too, which comes out at −4.08 eV, so neither is given as a value.", "Part of Ga 4p lies far down, among the s bands, which pull its lower mark down to −12.5 eV, and can pull its centre too, which comes out at −3.99 eV, so neither is given as a value."]}, "run_times": {"this_property": ["Our DFT code, r²SCAN+rVV10 single point with density of states (12 atoms, 108 k-points, 864-point k-mesh for the density of states): 96 s on 16 vCPUs (Intel Xeon)."]}}